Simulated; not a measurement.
{"formula": "CaY4S4", "space_group": "C2/m", "property": "optical response and colour of a metal", "method": {"name": "r²SCAN", "program": "dft", "known_error": "In our tests on 21 metals, its reflectance near 633 nm missed the measured one by 4 percentage points in the median, but by 19 to 28 in copper, TiN and AuAl₂, and in an earlier test by 38 in VN."}, "notes": ["The spectrum is that of independent particles, without local fields or spin–orbit coupling. The free electrons' damping isn't calculated, but taken as 0.1 eV. The transitions between bands are smeared by 0.1 eV, and their lifetimes, which would smooth peaks and dips, are left out.", "A reflectance is a flat surface's at normal incidence, and the colour is that of its mirror reflection in daylight. They and ε are means over polarisations. The film is free-standing and has that mean ε, and the sunlight is AM1.5G. The sphere is far smaller than the wavelength, and a value for a range is a mean over photon energy.", "The lowest plasmon is taken as the first energy at which ε₁ rises through zero with an ε₂ under 2, or under 5 if that zero is sharp. The strongest peak of energy loss can lie far higher. Over 8 eV ε₁ often grazes zero, so the plasmon can be many eV wide, and another zero could have counted. Its energy hasn't been tested against measurement."], "values": {"unscreened_plasma_energy_of_free_electrons_eV": 2.82, "least_unscreened_plasma_energy_over_polarisations_eV": 2.45, "polarisation_of_plasmon_and_onset": "in the direction in which the crystal conducts best", "lowest_plasmon_eV": 12.66, "interband_onset_eV": null, "reflectance_percent": {"450 nm": 29, "550 nm": 53, "633 nm": 57, "650 nm": 59}, "permittivity_at_633_nm": {"ε1": -5.5, "ε2": 8.0}, "interband_ε2": {"0.5 eV": 39, "0.75 eV": 35, "1 eV": 19, "1.25 eV": 19, "1.5 eV": 17, "2 eV": 7.5, "3 eV": 2.7, "5 eV": 4.0}, "plasmonic_quality_−ε1/ε2_at_633_nm": 0.69, "colour_CIELAB": {"L*": 77, "a*": -4, "b*": 25, "C*": 25}, "sunlight_absorbed_by_an_opaque_piece_percent": 47, "daylight_through_a_10_nm_film_percent": 54, "width_of_hyperbolic_range_eV": 0.0, "absorption_of_a_small_sphere_in_water_um2_per_um3": {"400 to 700 nm": 41, "700 to 1350 nm": 8.3}, "mean_interband_ε2_from_800_to_2500_nm": 25}, "structure": {"cell": {"a": 12.992, "b": 3.893, "c": 9.551, "beta": 120.29}, "sites": [["Ca", "2a", 0, 0, 0], ["Y", "4i", 0.1962, 0, 0.7871], ["Y", "4i", 0.4002, 0, 0.6017], ["S", "4i", 0.1993, 0, 0.3025], ["S", "4i", 0.3954, 0, 0.0967]], "relaxed_in": "r²SCAN", "starting_structure": "a calculated one from the Alexandria database"}, "ground_state": {"method": "r²SCAN", "program": "dft", "energy_above_hull_meV_per_atom": 38, "magnetic_order": "none"}, "notes_on_the_results": {"notes": ["The free electrons' plasma energy is 2.82 eV (3.2 along b, 2.8 at 23° from a and 2.5 at 54° from c). The plasmon is given for light polarised in the direction in which the crystal conducts best. That polarisation's ε₁ first rises through zero at 1.21 eV, but with an ε₂ of 18 that is too damped to count as a plasmon. The lowest zero that is sharp, or has little loss, is the plasmon at 12.66 eV.", "For light polarised in the direction in which the crystal conducts best, the ε₂ of the transitions between bands is already over 1 at 0.3 eV, the lowest energy that is looked at, so no onset is given. A clear window, in which it stays under 1 just above the plasmon, is looked for only where the plasmon lies under 5 eV.", "At 633 nm, by axis, ε is −7.5 + 9.0i at 28° from a, −6.7 + 6.7i along b and −2.4 + 8.3i at 58° from c. Depending on the polarisation, the reflectance runs from 46 to 63%, a contrast of 17 points.", "Between 0.5 and 5 eV, a small sphere of it in water absorbs with its most prominent peak at 2.52 eV, where its cross-section for each volume is 63 μm² per μm³ and ε is −2.8 + 3.4i for the polarisation that absorbs most. The sphere's plasmon needs ε₁ near −3.5 and a small ε₂.", "From 0.89 eV to 1.39 eV, ε₁ is negative for one polarisation and positive for another, and that is the widest of several such stretches. But to count as hyperbolic it has to be larger in size than ε₂ in both, and no such range is 0.05 eV wide. Within that stretch it comes nearest at 1.20 eV, where ε is −8.8 + 19i nearly perpendicular to the ab plane and 3.1 + 22i at 3° from a."]}, "run_times": {"this_property": ["r²SCAN single point with independent-particle optics (9 atoms, 300 k-points, 125 bands, k·p interpolation between the k-points): 2.1 min on 4 vCPUs (AMD EPYC)."]}}